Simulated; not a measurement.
{"formula": "BaEr2CuO5", "space_group": "Pnma", "property": "relaxed structure and ground state", "method": {"name": "PBEsol", "program": "our DFT code", "in_general": "The crystal is relaxed with density functional theory in our DFT code, a plane-wave PAW code, using PBEsol, a GGA functional, with spin. DFT starts from a learned potential's guess (PET-MAD or PET-OMat) where that lies near the starting structure, and from the starting structure too where the guess goes far. A few collinear magnetic orders are tried wherever a moment survives, and the relaxation keeps the starting symmetry unless such an order lowers it. All this is at 0 K, for perfectly ordered crystals, without zero-point energy, spin–orbit coupling, a Hubbard U or long-range dispersion forces.", "caveats": ["Holding 4f in the core can leave false steps in formation energy against La and Lu, which keep it in the valence. We haven't measured them in PBEsol. A frozen 4f shell overstates the lanthanides' contraction. In our r²SCAN tests against measured cells, insulators' volumes were typically 2% too large with Pr or Nd and 1 to 2% too small with Dy to Tm, against 0.5% too large with Y, La or Lu.", "Our PAW files hold the 4f electrons of Er in the core, as those of a trivalent ion, so its 4f moments and levels are left out unless a method treats that shell by name."]}, "notes": ["Er is calculated as trivalent, with its 4f electrons held in the core, so their moment and levels are left out. Its PAW file is pslibrary's, regenerated by Quantum ESPRESSO 7.5's atomic code with an added f projector that was set by agreement with VASP.", "Holding 4f in the core can leave false steps in formation energy against La and Lu, which keep it in the valence. We haven't measured them in PBEsol. A frozen 4f shell overstates the lanthanides' contraction. In our r²SCAN tests against measured cells, insulators' volumes were typically 2% too large with Pr or Nd and 1 to 2% too small with Dy to Tm, against 0.5% too large with Y, La or Lu."], "structure": {"cell": {"a": 11.984, "b": 5.58, "c": 7.034}, "sites": [["Ba", "4c", 0.0954, 0.25, 0.0695], ["Er", "4c", 0.2121, 0.25, 0.6153], ["Er", "4c", 0.4255, 0.25, 0.8981], ["Cu", "4c", 0.3395, 0.25, 0.2847], ["O", "4c", 0.3995, 0.25, 0.5832], ["O", "8d", 0.067, -0.005, 0.6636], ["O", "8d", 0.2273, 0.0028, 0.3572]], "relaxed_in": "PBEsol", "starting_structure": "a measured one from the Crystallography Open Database", "before_relaxation": {"space_group": "Pnma", "cell": {"a": 12.12, "b": 5.613, "c": 7.093}, "sites": [["Ba", "4c", 0.096, 0.25, 0.0719], ["Er", "4c", 0.2113, 0.25, 0.6164], ["Er", "4c", 0.427, 0.25, 0.8973], ["Cu", "4c", 0.3408, 0.25, 0.284], ["O", "4c", 0.4084, 0.25, 0.5609], ["O", "8d", 0.0834, 0.0063, 0.6685], ["O", "8d", 0.2197, 0.0004, 0.3371]]}}, "values": {"volume_Å3_per_atom": 13.07, "density_g_per_cm3": 8.69, "formation_energy_eV_per_atom": -2.829, "band_gap_eV": 0.75, "least_direct_gap_eV": 0.78, "magnetic_order_without_4f_moments": "antiferromagnetic", "net_spin_moment_without_4f_moments_μB_per_formula_unit": 0.0, "largest_atomic_spin_moment_without_4f_moments_μB": 0.53}, "measured": ["Measured at an unlisted temperature: a = 12.120 Å, b = 5.613 Å and c = 7.093 Å (Kan et al., Journal of the European Ceramic Society 21, 2593, 2001; COD 1526526). The relaxed volume is 2.5% smaller. In the measured cell, the relaxed fractional coordinates put every atom within 0.22 Å of its measured place. One Ba atom's 5 nearest O in the measured crystal lie at a mean of 2.73 Å, and in the relaxed one the same atoms lie at a mean of 2.80 Å. Either the calculation or the measurement may be at fault, since published coordinates are often much less sure than the cell."], "notes_on_the_results": {"notes": ["Relaxed BaEr₂CuO₅: space group Pnma, 36 atoms in the primitive cell, 13.07 Å³ per atom, 8.69 g/cm³", "Neighbours: Ba has 11 O at 2.58 to 3.21 Å. Er1 has 7 O at 2.26 to 2.33 Å. Er2 has 7 O at 2.24 to 2.33 Å and 1 Cu at 2.91 Å. Cu has 5 O (2 at 1.96, 2 at 1.99 and 1 at 2.22 Å) and 2 Er at 2.78 and 2.91 Å [CuO₅ square pyramid]. O1 has 1 Cu at 2.22 Å, 2 Er at 2.24 and 2.26 Å and 3 Ba (1 at 2.58 and 2 at 2.79 Å). O2 and O3 have 1 Cu at 1.96 to 1.99 Å, 3 Er at 2.26 to 2.33 Å and 2 Ba at 2.91 to 3.21 Å. The shortest Ba–Cu distance is 3.23 Å, Er–Er 3.24 Å, Ba–Er 3.49 Å and Ba–Ba 3.74 Å.", "DFT ends in this structure both from the starting structure and from a learned potential's guess.", "Formation energy: −2.829 eV per atom, from bcc Ba (space group Im-3m), hcp Er (space group P6_3/mmc), fcc Cu (space group Fm-3m) and O₂ molecules.", "Magnetism: antiferromagnetic, with no net moment. Spins are opposed in half of the Cu–Cu pairs at 4.98 Å and in all at 5.58 Å. The spins form (010) layers 2.8 Å apart, two up and two down. The moments within atomic spheres, whose radii are about 0.4 of each atom's shortest bond and so grow with it, are Cu ±0.53, O2 ±0.09, O3 ±0.09 μB. Er's 4f moment is left out, since its 4f electrons are held in the core.", "This is the lowest state found from 14 collinear starts. On the structure relaxed from parallel spins, rougher runs with fewer k-points give the states these energies in meV per Cu, by the share of Cu–Cu pairs that are opposed: this order (half at 4.98 Å, half at 5.64 Å, none at 6.01 Å and none at 7.03 Å), −25; half at 4.98 Å, half at 5.64 Å, none at 6.01 Å and all at 7.03 Å, −25; none at 4.98 Å, all at 5.64 Å, all at 6.01 Å and none at 7.03 Å, −20; half at 4.98 Å, half at 5.64 Å, half at 6.01 Å and none at 7.03 Å, −17.2; all at 4.98 Å, none at 5.64 Å, all at 6.01 Å and none at 7.03 Å, −16.9; parallel, 0. With the full k-points, and relaxed only where that promised a gain, this state lies 25 meV per Cu below parallel spins. Relaxing this order promised next to no gain, so its structure is the one to which the parallel start relaxed. The list leaves out further states, from −17.0 up. In the list, the state at 0 is a metal.", "Band gap (PBEsol): 0.75 eV, indirect. The least direct gap is 0.78 eV. That is in the zone of the magnetic cell, which is twice as large as the crystal's primitive cell and folds its bands."]}, "run_times": {"this_calculation": ["The learned potential PET-OMat, first guess at the structure, which DFT may not use (36 atoms): 9 s on 4 vCPUs (Intel Xeon).", "Our DFT code, PBEsol single point, 3 runs (36 atoms): from 40 s (48 k-points, light settings) to 2.3 min (24 k-points, spin-polarised) on 4 vCPUs (Intel Xeon), summing to 4.8 min.", "Our DFT code, PBEsol single point, 20 runs (spin-polarised): from 13 s (36 atoms, 48 k-points, light settings) to 2.4 min (72 atoms, 54 k-points) on 16 vCPUs, summing to 16 min.", "Our DFT code, PBEsol relaxation, 2 runs (36 atoms, spin-polarised, 7 steps): 2.6 min (36 k-points) and 8.4 min (80 k-points) on 16 vCPUs (Intel Xeon).", "Our DFT code, PBEsol single point with band energies, 2 runs (72 atoms, 54 k-points, spin-polarised): 5.5 min (bands at 57 k-points) and 5.7 min (bands at 48 k-points) on 16 vCPUs (AMD EPYC).", "Together these used 10 vCPU-hours."]}}